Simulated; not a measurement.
{"material": "amorphous Si₃₅N₃₃H₂₁C₁₁ at 2.658 g/cm³", "nominal_atomic_percent": {"C": 11.0, "H": 21.0, "N": 33.0, "Si": 35.0}, "how_its_cells_were_made": "Learned potentials (NEPs) cooled 6 melts of about 118 atoms (starting temperature 4000 K) at 8.7 to 35 K/ps, at the stated density. Of several coolings of each, the amorphous one of lowest energy was annealed by the learned potential PET-MAD. The amorphous ones were 1 from NEP89 and 5 from the NEP fitted to PBEsol. VASP, in r²SCAN+rVV10 without spin, then relaxed each glass's atoms at 0 K. Springs hindered gas molecules from forming while it was hot. The density is an input. So fast a quench leaves far more dangling bonds than a real film has, and the composition may really crystallise or unmix.", "cell": "Number 6 of 6. One cell's values scatter about the glass's.", "atoms_in_the_cell": {"C": 13, "H": 25, "N": 39, "Si": 41}, "structure": {"method": "A learned potential's quench, last relaxed in r²SCAN+rVV10 by our DFT code.", "cubic_cell_side_angstrom": 10.549, "positions_angstrom": {"C": [[2.94, 2.14, 0.95], [2.84, 4.85, 7.85], [1.76, 0.91, 7.71], [10.0, 6.63, 8.79], [1.91, 9.9, 0.26], [8.98, 3.86, 10.53], [8.49, 2.22, 2.68], [4.53, 7.14, 7.12], [10.1, 10.08, 2.17], [1.29, 4.34, 10.18], [2.73, 10.3, 3.2], [9.8, 9.56, 9.55], [5.99, 2.73, 0.25]], "H": [[5.65, 2.7, 9.75], [0.9, 0.26, 7.57], [4.79, 5.4, 0.15], [2.23, 10.21, 9.81], [1.65, 1.44, 8.66], [3.16, 5.37, 4.51], [1.48, 3.48, 9.52], [1.9, 5.22, 7.45], [0.09, 9.45, 8.85], [0.21, 10.38, 5.15], [1.84, 6.99, 7.09], [0.42, 3.23, 7.76], [0.95, 3.25, 4.38], [8.43, 7.58, 3.75], [1.79, 0.13, 3.62], [2.89, 2.04, 10.39], [7.49, 2.35, 2.25], [2.59, 2.52, 3.34], [2.72, 3.76, 7.84], [2.27, 5.54, 2.18], [1.73, 1.64, 6.89], [0.49, 6.88, 8.54], [0.35, 0.0, 2.76], [0.05, 1.38, 0.15], [5.38, 5.41, 5.56]], "N": [[9.17, 3.15, 5.55], [1.85, 7.62, 6.3], [0.4, 5.56, 5.18], [7.12, 4.48, 4.29], [3.99, 4.78, 0.2], [7.74, 2.91, 8.03], [7.25, 0.04, 1.66], [3.1, 7.69, 1.65], [5.27, 7.54, 10.06], [8.75, 7.48, 2.78], [6.96, 0.06, 9.26], [9.7, 8.21, 6.09], [5.54, 10.33, 3.98], [6.74, 1.66, 5.79], [6.84, 5.37, 1.6], [8.25, 10.26, 4.43], [3.43, 9.85, 5.92], [5.17, 3.72, 7.15], [7.36, 7.56, 7.93], [4.1, 1.89, 5.1], [6.31, 9.63, 6.62], [4.15, 9.51, 8.59], [3.84, 7.69, 4.28], [6.73, 5.21, 9.29], [3.36, 4.55, 5.07], [8.94, 0.46, 6.97], [10.43, 4.09, 7.79], [2.6, 7.14, 9.57], [4.73, 1.12, 7.66], [9.68, 4.47, 3.02], [4.8, 3.67, 2.76], [8.67, 5.75, 6.36], [0.97, 7.9, 3.65], [0.28, 7.58, 0.87], [6.62, 7.22, 5.15], [4.63, 9.93, 1.25], [7.99, 7.38, 0.13], [1.83, 4.69, 2.51], [5.99, 7.98, 2.29]], "Si": [[3.08, 0.26, 1.43], [7.05, 1.09, 0.2], [5.42, 7.06, 3.87], [8.54, 3.55, 3.97], [1.49, 3.46, 1.27], [6.68, 4.32, 7.75], [9.7, 3.32, 1.68], [9.6, 7.79, 10.15], [0.67, 4.58, 3.78], [8.57, 0.36, 2.79], [4.05, 7.8, 8.8], [0.13, 10.46, 0.42], [6.82, 6.93, 9.46], [8.22, 2.07, 6.57], [5.2, 2.19, 6.43], [9.46, 9.92, 5.68], [9.88, 4.59, 6.25], [8.62, 2.33, 9.49], [4.68, 8.18, 1.03], [7.49, 7.0, 1.72], [5.96, 4.9, 3.08], [6.73, 0.03, 5.22], [2.76, 5.31, 9.64], [3.67, 3.2, 4.04], [4.18, 5.08, 6.58], [1.92, 8.01, 0.38], [6.19, 7.92, 6.67], [10.21, 4.8, 9.37], [8.94, 7.12, 7.3], [0.52, 7.31, 5.27], [7.04, 5.49, 5.73], [8.68, 0.2, 8.69], [2.64, 8.36, 3.22], [3.93, 0.23, 4.54], [10.28, 8.2, 2.42], [4.42, 3.31, 1.08], [5.91, 9.87, 2.38], [3.38, 0.07, 7.47], [7.15, 4.31, 0.19], [5.69, 10.34, 8.14], [3.44, 8.1, 5.95]]}}, "density": {"method": "It's an input.", "g_per_cm3": 2.66}, "pressure": {"method": "The static pressure at that density, in r²SCAN+rVV10 by our DFT code.", "known_error": "It was within 1.5 GPa of VASP's in 19 films. It depends on the quench, and isn't a prediction of a deposited film's stress.", "gpa": -2.0}, "thermal_conductivity": {"method": "Calculated by the harmonic theory of Allen and Feldman, in r²SCAN+rVV10 without spin, by our plane-wave PAW DFT code. That relaxed the cell's atoms again at its volume, to 0.003 eV/Å, and found its force constants by perturbation theory, at 500 eV and the k-point (¼, ¼, ¼). They were interpolated to 4×4×4 wavevectors, with the long-ranged forces of the Born charges. A mode's diffusivity sums its couplings to the others by the heat flux, and we gave that sum's delta function a Gaussian's standard deviation of 1.8 meV, which is four spacings of the lower half of the modes. The modes have Bose–Einstein statistics, and the structure is frozen at every temperature. Anharmonicity, the long free paths of sound waves, any electrons' heat and a film's interfaces are left out.", "known_error": "It failed its check, and can read far too low. For 17 films of silicon nitride, silicon and carbon at room temperature, it gave a median 0.7 of the measured value, and 0.4 to 1.0 for eight in ten. It told them apart no better than one constant does. Hydrogenated silicon came out at a third of the measured value, and a bulk diamond-like carbon at under a tenth. Three carbon films read 0.8 to 1.5 at room temperature, and 0.4 to 0.9 at 100 K.", "cautions": ["Some of these results are doubtful; see the notes after them."], "at_300_k_w_per_m_k": 1.23, "along_x_y_and_z_at_300_k_w_per_m_k": [1.15, 1.11, 1.42], "by_temperature_w_per_m_k": {"100 K": 0.471, "150 K": 0.747, "200 K": 0.956, "250 K": 1.11, "300 K": 1.23, "400 K": 1.38, "500 K": 1.48, "600 K": 1.54}, "notes_on_the_results": {"cautions": ["In this cell, halving or doubling the Gaussian changes the value at 100 K by 22%."]}}, "dielectric_response": {"method": "Perturbation theory in r²SCAN+rVV10 by our DFT code, on a shifted 2×2×2 mesh, with the ions' part from the harmonic modes at Γ. One soft mode can dominate that part in a cell.", "known_error": "These weren't checked against measurements, and defect levels in a quenched cell's gap can inflate them. In 16 cells the electronic constant was a median 7% above that of a method in VASP, and the static one 11%.", "electronic_dielectric_constant": 4.46, "static_dielectric_constant": 7.7, "mean_born_charges_e": {"C": -1.79, "H": -0.01, "N": -2.49, "Si": 2.94}}, "run_times": ["r²SCAN+rVV10 relaxation, perturbation theory with a field and Allen–Feldman sums in our DFT code (118 atoms): 688 s on 16 vCPUs (AMD EPYC)."]}